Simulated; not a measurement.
{"fragment": "Al(dmap)", "formula": "AlC5H12NO", "abbreviations": {"dmap": "1-dimethylamino-2-propoxide, C5H12NO"}, "face": "Ni₂Al₃(10-11)", "about": "Part of a network of reactions for the thermal atomic layer deposition of Ni2Al3 on itself. The slab was cut from the crystal at rev-vdW-DF2's lattice (a = 4.023, c = 4.895 Å), and is 8.5 Å thick, with its lowest 56% of atoms held and Al outermost. In rev-vdW-DF2 it had the lowest surface energy of 27 endings of 9 low-index faces that aren't polar, each in its smallest cell, at chemical potentials midway between those of the film's equilibria with its two neighbouring solids. In rev-vdW-DF2's tests of this slab with Cl, CO and an adatom, a finer k-mesh than the energies' moved an energy of adsorption by up to 0.01 eV (0.9%), a wider cell (where the site was the same) by 0.01 eV (0.9%), and more held layers by 0.04 eV (2.9%), where the percentages are of those energies' mean size.", "method": "Plane-wave PAW DFT. rev-vdW-DF2 made the structures and vibrations, from starts that learned potentials proposed, and r²SCAN+rVV10, optB88-vdW and RPBE are single points on those structures. optB88-vdW is close kin to rev-vdW-DF2, so their agreement shows little, and RPBE has no dispersion, so it binds large fragments too weakly. A star marks what is adsorbed. Each fragment is alone in its cell on a clean face, where a film that grows is crowded and rough. Energies are electronic, with no zero-point energy unless they say so. The slab is Al60Ni30, with its lowest 50 atoms held, in a cell of 1.21 nm² by 27.5 Å, with a dipole correction. Its k-mesh is 2×2 shifted for structures and 3×3 for energies, which are extrapolated from a Gaussian smearing of 0.2 eV. Each energy had a search for lower electronic states. rev-vdW-DF2's also tested for a magnet, and the other methods have spin only where it found one. Free molecules and solids were relaxed in rev-vdW-DF2 too, in cells and meshes of their own, and each method has one cutoff for them and the slab. Atoms count as bonded within 1.22 times the sum of their covalent radii plus 0.1 Å, and hollows of different stacking aren't told apart. Wavenumbers are with the slab held still, so by the reduced mass the stretch of a bond to one of its atoms is too low, by up to about half where that atom is much the lighter.", "search": "The learned potential PET-MAD relaxed 112 starts, which were made by docking it at random sites. It then tried 96 changes to the lowest. Another learned potential relaxed 144 more starts. DFT relaxed 5 of the proposed structures.", "known_errors": ["Against 9 binding energies of H, O and small molecules on Ru, Rh and Ir, derived from measurements, the mean absolute error was 0.33 eV (29% of the mean size) in rev-vdW-DF2, 0.49 (43%) in r²SCAN+rVV10, 0.33 (29%) in optB88-vdW and 0.29 (25%) in RPBE. In rev-vdW-DF2, all of them were too strong. RPBE's error is mostly that of NH₃ and two alkanes, which it binds too weakly or not at all. In rev-vdW-DF2, 7 differences between them of over 0.2 eV (0.61 on average) were 25% off, and 100% had the right sign. So rev-vdW-DF2 missed our pass mark (0.2 eV and 25%, with differences under 50% off and 85% right in sign). Trends between faces are barely tested. No measured case had a halogen, a precursor or a large ligand, or was on Mo or a compound.", "In all 26 whole reactions that were checked against tabulated enthalpies (of metal halides, carbonyls and RuO₄), all four methods put the way from the gaseous precursor to the film too far uphill, by a mean 1.6 to 1.9 eV a molecule (47% to 57% of the mean size). Their spread doesn't show this error, and how it's shared among the steps is unknown.", "A random 75 early fragments were searched again, about three times as hard and from another seed. In rev-vdW-DF2 that found a state over 0.1 eV lower (3% of a mean formation energy) in 6 of them, by at most 0.8 eV. The larger ones among them had had about 50 to 65 starts on PET-MAD, where later ones have 112."], "formation_energy_eV": {"reaction": "Al(solid) + 5 CH4(g) + H2O(g) + NH3(g) → Al(dmap)* + 6.5 H2(g)", "rev-vdW-DF2": 2.18, "r²SCAN+rVV10": 2.71, "optB88-vdW": 1.9, "RPBE": 4.37, "range": "2.47 eV, 89% of their mean size (0.81 eV without RPBE)", "signs": "agree"}, "in_rev-vdW-DF2": {"bonded": "Al to 3 Al; O to 1 Al", "bonds_to_the_slab_Å": {"Al1–Al(s)": [2.55, 2.56, 2.96], "O8–Al(s)": [1.91]}, "own_bonds_Å": {"C2–C6": 1.52, "Al1–O8": 1.9, "C6–O8": 1.44, "C6–C9": 1.53, "Al1–N12": 2.11, "C9–N12": 1.48, "N12–C13": 1.48, "N12–C17": 1.48}, "bader_charge_e": -0.53, "bader_charges_e": {"Al1": 0.51, "C2": 0.01, "C6": 0.49, "O8": -1.45, "C9": 0.29, "N12": -1.12, "C13": 0.3, "C17": 0.27}, "work_function_eV": {"clean": 3.87, "with_it": 2.41}, "largest_move_of_a_slab_atom_Å": 0.38, "poses_and_their_eV_above_it_on_the_structures_mesh": [["Al to 3 Al; O to 1 Al", 0.0], ["Al to 4 Al; O to 1 Al", 0.05], ["Al to 3 Al; O to 1 Al", 0.05], ["Al to 4 Al; O to 1 Al", 0.12]], "structure_Å": "Al1 0.00 0.00 1.93; C2 -3.62 1.38 3.42; H3 -3.13 2.37 3.45; H4 -4.14 1.21 4.37; H5 -4.37 1.39 2.62; C6 -2.59 0.29 3.17; H7 -3.11 -0.68 3.04; O8 -1.82 0.55 1.98; C9 -1.58 0.22 4.31; H10 -1.22 1.24 4.52; H11 -2.04 -0.18 5.23; N12 -0.40 -0.59 3.92; C13 0.76 -0.32 4.79; H14 1.00 0.75 4.76; H15 1.62 -0.88 4.41; H16 0.55 -0.62 5.83; C17 -0.71 -2.04 3.93; H18 -0.94 -2.37 4.96; H19 -1.57 -2.25 3.28; H20 0.15 -2.59 3.54; Al(s) -2.27 0.57 0.13; Al(s) 1.29 -1.39 0.23; Al(s) 0.73 1.63 0.09"}, "run_times": ["a search for a fragment's poses with the learned potential PET-MAD (110 atoms): 791 s on 16 vCPUs (AMD EPYC).", "relaxations with a learned potential, and not DFT (110 atoms): 37 s on one shared H100.", "rev-vdW-DF2 relaxation of a slab, 6 runs (90 to 110 atoms): 31 to 477 s each on 16 vCPUs (AMD EPYC, Intel Xeon).", "rev-vdW-DF2 single point on a slab, with a search for lower electronic states, 4 runs (90 to 110 atoms): 22 to 587 s each on 16 vCPUs (AMD EPYC, Intel Xeon).", "r²SCAN+rVV10 single point on a slab, with a search for lower electronic states, 2 runs (90 to 110 atoms): 148 to 209 s each on 16 vCPUs (AMD EPYC, Intel Xeon).", "optB88-vdW single point on a slab, with a search for lower electronic states, 2 runs (90 to 110 atoms): 50 to 123 s each on 16 vCPUs (AMD EPYC, Intel Xeon).", "RPBE single point on a slab, with a search for lower electronic states, 2 runs (90 to 110 atoms): 43 to 205 s each on 16 vCPUs (AMD EPYC, Intel Xeon).", "rev-vdW-DF2 force constants of an adsorbate by finite differences in the DFT code, 4 runs (110 atoms): 376 to 1,822 s each on 16 vCPUs (AMD EPYC, Intel Xeon)."]}